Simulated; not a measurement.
{"formula": "LaTiSbO6", "space_group": "P-31c", "property": "spin–orbit splittings at the band edges", "method": {"name": "r²SCAN with spin–orbit coupling", "program": "dft", "known_error": "In our tests on 11 semiconductors with no atom heavier than tellurium, r²SCAN's split-off energies were typically 5% under the measured ones (in Carrier and Wei, arXiv:cond-mat/0403409), while its gaps are usually too narrow, and its spin splittings have had only one test against measurement (Sakano et al., arXiv:1205.3005)."}, "notes": ["The bands, and so the gap, were made self-consistent with spin–orbit coupling, with no atom moved.", "The crystal has an inversion, which with time reversal keeps every level twofold, so no band's spins are split.", "Coordinates of k are in the reciprocal axes of the conventional cell.", "The remaining notes are on the crystal's structure and ground state.", "In a wide-gap oxide of Ti, V, Nb, Ta, Mo or W, the gap in r²SCAN is typically 0 to 15% below the measured edge of absorption, by our tests."], "caution": "The crystal's structure or ground state is in some doubt; see the notes after the results.", "values": {"r²SCAN_gap_without_the_coupling_eV": 3.57, "r²SCAN_gap_with_the_coupling_eV": 3.57, "valence_top_at": "near k = (0.42, 0, 0)", "conduction_bottom_at": "Γ", "valence_spin_splitting_meV": 0, "valence_spin_splitting_coefficient_α_eV_Å": 0, "conduction_spin_splitting_meV": 0, "conduction_spin_splitting_coefficient_α_eV_Å": 0}, "structure": {"cell": {"a": 5.226, "c": 10.372}, "sites": [["La", "2b", 0, 0, 0], ["Ti", "2c", "1/3", "2/3", 0.25], ["Sb", "2d", "2/3", "1/3", 0.25], ["O", "12i", 0.002, 0.3754, 0.1445]], "relaxed_in": "r²SCAN", "starting_structure": "a calculated one from the Alexandria database"}, "ground_state": {"method": "r²SCAN", "program": "dft", "energy_above_hull_meV_per_atom": 8, "magnetic_order": "none"}, "notes_on_the_results": {"notes": ["Without the coupling, neither edge is a threefold level that lies clear of the other bands, so no split-off energy is given.", "The remaining notes are on the crystal's structure and ground state.", "The crystal lies 8 meV per atom above another structure of this formula, one built by analogy with a form of LaTiTaO₆, in space group Pna2_1."]}, "run_times": {"this_property": ["r²SCAN+SOC single point with band energies (18 atoms, 48 k-points, with a search for the band edges over many further k-points): 12 s on 16 vCPUs (AMD EPYC)."]}}